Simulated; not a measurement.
{"formula": "LaAsO4", "space_group": "P2_1/c", "property": "Seebeck coefficient against doping and temperature", "of": {"carriers": "holes"}, "method": {"name": "Boltzmann equation at a constant relaxation time, on HSE06's bands with spin–orbit coupling, as our own script fitted them to its levels and r²SCAN's", "program": "The DFT code and BoltzTraP2 26.3.1", "known_error": "In our only tests with gaps over 1 eV in r²SCAN, on three oxides and TiCoSb, whose gaps reach 2.2 eV, it fell short of all 14 measured coefficients, typically by a third."}, "notes": ["BoltzTraP2 interpolated the bands from 420 k-points that symmetry leaves distinct, and misses further points near the edges by about 3 meV.", "Each mass is that of one parabolic band with as many holes and the same conductivity or Seebeck coefficient.", "The values without an axis are for grains of all orientations side by side. In so low a symmetry the axes are the conductivity's principal ones, which are found anew at each doping and temperature.", "While one sign of carrier conducts, the coefficient depends on how the relaxation time changes with energy, and not on its length. The second set of values has scattering in proportion to the density of states, which in doped crystals missed measurements by more, nearly always falling short, and sometimes had the wrong sign.", "Doping only moves the Fermi level in the static crystal's bands, which is crude at 10²¹ per cm³. Phonon drag and polarons are left out, and whether the crystal can be so doped or so heated isn't calculated.", "The remaining notes are on the crystal's structure and ground state.", "The gap in r²SCAN is typically 20 to 30% too narrow, by our tests."], "caution": "Some of these results are doubtful; see the notes after them.", "structure": {"cell": {"a": 6.777, "b": 7.234, "c": 8.448, "beta": 126.32}, "sites": [["La", "4e", 0.1829, 0.1544, 0.2823], ["As", "4e", 0.3094, 0.6632, 0.1958], ["O", "4e", 0.1067, 0.6597, 0.6103], ["O", "4e", 0.1791, 0.0019, 0.7471], ["O", "4e", 0.3416, 0.6086, 0.0174], ["O", "4e", 0.3986, 0.2142, 0.1195]], "relaxed_in": "r²SCAN", "starting_structure": "a calculated one from the Materials Project"}, "values": {"net_doping_per_cm3": [1e+18, 1e+19, 1e+20, 1e+21], "seebeck_coefficient_microvolt_per_K": {"300 K": [655, 457, 265, 104], "600 K": [771, 572, 376, 191], "900 K": [836, 638, 440, 248]}, "seebeck_coefficient_with_scattering_by_density_of_states_microvolt_per_K": {"300 K": [578, 380, 188, 22], "600 K": [691, 492, 295, 108], "900 K": [758, 560, 362, 171]}, "seebeck_coefficient_by_axis_microvolt_per_K": {"best conducting": {"300 K": [647, 449, 256, 91], "600 K": [750, 552, 355, 167], "900 K": [810, 612, 414, 221]}, "second": {"300 K": [672, 475, 286, 127], "600 K": [806, 608, 411, 232], "900 K": [884, 686, 488, 296]}, "third": {"300 K": [673, 475, 279, 122], "600 K": [798, 600, 403, 215], "900 K": [846, 648, 450, 256]}}, "conductivity_over_relaxation_time_1e18_per_ohm_m_s": {"300 K": [0.0074, 0.074, 0.7, 4.7], "600 K": [0.0035, 0.035, 0.34, 2.9], "900 K": [0.0023, 0.023, 0.23, 2.1]}, "conductivity_over_relaxation_time_by_axis_1e18_per_ohm_m_s": {"best conducting": {"300 K": [0.015, 0.15, 1.4, 9.0], "600 K": [0.0064, 0.064, 0.63, 5.0], "900 K": [0.0038, 0.038, 0.37, 3.3]}, "second": {"300 K": [0.0037, 0.037, 0.35, 2.8], "600 K": [0.0021, 0.021, 0.21, 1.9], "900 K": [0.0017, 0.017, 0.17, 1.7]}, "third": {"300 K": [0.0034, 0.034, 0.33, 2.4], "600 K": [0.002, 0.02, 0.2, 1.7], "900 K": [0.0014, 0.014, 0.14, 1.3]}}, "fermi_level_below_the_valence_band_top_eV": {"300 K": [-0.14, -0.08, -0.01, 0.07], "600 K": [-0.35, -0.23, -0.11, 0.01], "900 K": [-0.6, -0.42, -0.24, -0.05]}, "conductivity_mass_in_electron_masses": {"300 K": [3.8, 3.8, 4.0, 6.0], "600 K": [8.0, 8.0, 8.2, 9.8], "900 K": [12, 12, 12, 14]}, "seebeck_mass_in_electron_masses": {"300 K": [3.5, 3.5, 3.6, 3.8], "600 K": [4.3, 4.3, 4.3, 4.4], "900 K": [4.7, 4.7, 4.7, 4.8]}, "highest_power_factor_over_relaxation_time_1e10_W_per_m_K2_s": {"300 K": 6.2, "600 K": 10, "900 K": 13}, "doping_at_that_power_factor_per_cm3": {"300 K": 4e+20, "600 K": 1e+21, "900 K": 1e+21}, "seebeck_coefficient_at_that_power_factor_microvolt_per_K": {"300 K": 166, "600 K": 191, "900 K": 248}, "gap_of_these_bands_eV": 6.34}, "ground_state": {"method": "r²SCAN", "program": "dft", "energy_above_hull_meV_per_atom": 0, "magnetic_order": "none"}, "notes_on_the_results": {"notes": ["The bands are r²SCAN's, corrected by a fit to HSE06's own levels at 60 k-points. Near the edges the fit misses a point that is left out of it by about 20 meV, on average.", "The bands have a gap of 6.34 eV, against a gap of 5.14 eV in r²SCAN with spin–orbit coupling. HSE06 places f bands only roughly, so these results would be unreliable if the narrow f bands of La lay near a band edge, which this calculation doesn't tell.", "Within 0.3 eV of their top, the valence bands have maxima at the zone-boundary point k = (0.5, 0, 0) (one valley), at the zone-boundary point k = (0, 0.5, 0) (one valley, 0.13 eV lower), at Γ (one valley, 0.16 eV lower), at the zone-boundary point k = (0.5, 0, −0.5) (one valley, 0.17 eV lower) and further off at other points. Here k is in the reciprocal axes of the conventional cell. Near the conduction band's bottom the fit misses one of HSE06's own levels by 52 meV. Valleys with a barrier of under 15 meV between them count as one.", "The highest power factor is sought among the dopings of 10¹⁷ to 10²¹ per cm³ that give the coefficient the carriers' own sign, and leave the Fermi level within 0.5 eV of the gap. At 600 and 900 K it is still rising at one of those limits."]}, "run_times": {"this_property": ["r²SCAN+SOC single point with band energies, 10 runs (24 atoms, 36 k-points): from 18 s (bands at 6 k-points) to 73 s (bands at 63 k-points) on 16 vCPUs, summing to 8.4 min.", "Gaussian-process model of a hybrid's correction to the bands, 5 runs: 2 to 8 s each on 4 vCPUs (AMD EPYC), summing to 23 s.", "HSE06+SOC single point with band energies, 8 runs (24 atoms, 12 k-points, light settings): from 65 s (bands at 6 k-points) to 86 s (bands at 9 k-points) on 32 vCPUs (AMD EPYC), summing to 10 min.", "BoltzTraP2, band interpolation and Boltzmann transport (24 atoms, 21 bands, 420 irreducible k-points): 30 s on 4 vCPUs (AMD EPYC).", "BoltzTraP2, band interpolation and search for valleys (24 atoms, 21 bands, 420 irreducible k-points): 16 s on 4 vCPUs (AMD EPYC).", "Together these used 7.6 vCPU-hours."]}}